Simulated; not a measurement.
{"formula": "Rh4PdGa3", "space_group": "P4/mmm", "property": "relaxed structure and formation energy", "method": {"name": "r²SCAN", "program": "dft", "known_error": "On alloys and other crystals with few anions or none in our tests, it missed measured formation enthalpies by 0.05 eV per atom and volumes by 1.5% on average. Its competing phases and elements may have used any of our builds. Put on one zero, their energies agreed within 0.13 meV per atom in nine of ten, but about one magnetic run in fifty ended in another state."}, "notes": ["A learned potential took the relaxation's first steps, and DFT finished it. No distortion of lower symmetry was looked for, except any that an order of spins or orbitals brings, so the crystal may be unstable against one.", "The hull is built from a list of measured and predicted phases of these elements, in the same method. Most of those were relaxed by a learned potential and then loosely by DFT, which in a few left the potential's cell as it was.", "In our tests the cohesive energies of 22 transition metals missed by 0.4 eV per atom on average, and a compound carries its elements' errors in proportion.", "The states at the Fermi level are averaged over about 0.1 eV.", "A label such as Ga1 counts that element's sites, in the structure's order.", "The formation energy is relative to fcc Rh, fcc Pd (ferromagnetic in r²SCAN, unlike the real metal; the moments lower that metal by about 10 meV per Pd atom) and α-Ga.", "Our list of phases has no other structure of this formula, so none was compared."], "caution": "Some of these results are doubtful; see the notes after them.", "structure": {"cell": {"a": 4.231, "c": 6.182}, "sites": [["Rh", "4i", 0, 0.5, 0.2644], ["Pd", "1a", 0, 0, 0], ["Ga", "1b", 0, 0, 0.5], ["Ga", "1c", 0.5, 0.5, 0], ["Ga", "1d", 0.5, 0.5, 0.5]], "relaxed_in": "r²SCAN", "before_relaxation": {"source": "a calculated one from the Alexandria database", "space_group": "P4/mmm", "cell": {"a": 4.272, "c": 6.263}, "sites": [["Rh", "4i", 0, 0.5, 0.2646], ["Pd", "1a", 0, 0, 0], ["Ga", "1b", 0, 0, 0.5], ["Ga", "1c", 0.5, 0.5, 0], ["Ga", "1d", 0.5, 0.5, 0.5]]}}, "values": {"formation_energy_eV_per_atom": -0.529, "energy_above_hull_meV_per_atom": 48, "cohesive_energy_eV_per_atom": 4.83, "band_gap_eV": 0.0, "states_at_fermi_level_per_eV_per_atom": 0.65, "unenhanced_sommerfeld_coefficient_mJ_per_K2_per_mol_of_atoms": 1.54, "density_g_per_cm3": 10.91, "volume_Å3_per_atom": 13.84, "magnetic_order": "ferromagnetic", "kind_of_order_is_decided_in_this_method": false, "net_moment_μB_per_formula_unit": 1.08, "dimensions_of_bonding": 3, "is_polar": false, "nearest_neighbours_Å": {"Rh–Ga": 2.57, "Rh–Pd": 2.67}, "neighbours": {"Rh": "6 Ga (4 at 2.57 and 2 at 2.67 Å), 2 Pd at 2.67 Å and 5 Rh (1 at 2.91 and 4 at 2.99 Å)", "Pd": "8 Rh at 2.67 Å and 6 Ga (4 at 2.99 and 2 at 3.09 Å)", "Ga1": "8 Rh at 2.57 Å, 4 Ga at 2.99 Å and 2 Pd at 3.09 Å", "Ga2": "8 Rh at 2.67 Å, 4 Pd at 2.99 Å and 2 Ga at 3.09 Å", "Ga3": "8 Rh at 2.57 Å and 6 Ga (4 at 2.99 and 2 at 3.09 Å)"}, "lowest_mixture_of_other_formulas": [{"formula": "Rh2Ga", "space_group": "Pnma", "share_of_atoms": 0.562, "formation_energy_eV_per_atom": -0.487, "structure_is_from": "Alexandria"}, {"formula": "RhGa", "space_group": "Pm-3m", "share_of_atoms": 0.25, "formation_energy_eV_per_atom": -0.727, "structure_is_from": "the Materials Project"}, {"formula": "Pd2Ga", "space_group": "Pnma", "share_of_atoms": 0.188, "formation_energy_eV_per_atom": -0.645, "structure_is_from": "the Materials Project"}], "energy_above_that_mixture_meV_per_atom": 48}, "notes_on_the_results": {"notes": ["The magnetic order is undecided, since the lowest states are too close to rank with confidence. DFT often gives a metal weak moments that the real one lacks, so this one's may not be real."]}, "run_times": {"relaxation_and_ground_state": ["The learned potential PET-MAD, first guess at the structure, which DFT may not use (8 atoms): 9 s on 4 vCPUs (AMD EPYC).", "r²SCAN single point, 14 runs: from 7 s (8 atoms, 294 k-points, light settings) to 28 s (8 atoms, 810 k-points, spin-polarised) on 4 vCPUs (AMD EPYC), summing to 4.0 min.", "r²SCAN single point, 4 runs (16 atoms, spin-polarised, light settings): from 10 s to 16 s (both of those: 144 k-points) on 16 vCPUs (AMD EPYC), summing to 52 s.", "r²SCAN relaxation, 3 runs (8 atoms, 5 steps): from 10 s (810 k-points) to 12 s (384 k-points, spin-polarised) on 16 vCPUs (AMD EPYC), summing to 34 s.", "r²SCAN single point with band energies (8 atoms, 810 k-points, bands at 193 k-points, spin-polarised): 13 s on 16 vCPUs (AMD EPYC).", "Together these used 43 vCPU-minutes."]}}